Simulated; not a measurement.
{"step": "CHCHCHCHCCHCH* → CHCHCHCHC* + C2H2*", "face": "η₂-CuAl(001)", "about": "Part of a network of reactions for the thermal atomic layer deposition of CuAl on itself. The slab was cut from the crystal at rev-vdW-DF2's lattice (a = 12.064, b = 4.085, c = 6.914 Å), and is 11.3 Å thick, with its lowest 70% of atoms held and Al and Cu outermost. That cell is monoclinic, with β = 124.9°. In rev-vdW-DF2 it had the lowest surface energy of 43 endings of 6 low-index faces that aren't polar, each in its smallest cell, at chemical potentials midway between those of the film's equilibria with its two neighbouring solids. In rev-vdW-DF2's tests of this slab with Cl, CO and an adatom, a finer k-mesh than the energies' moved an energy of adsorption by up to 0.02 eV (1.6%), a wider cell (where the site was the same) by 0.01 eV (1.1%), and more held layers by 0.05 eV (3.6%), where the percentages are of those energies' mean size. The film is taken to be this form of the crystal, though it may grow in another, or be amorphous.", "method": "Plane-wave PAW DFT in our DFT code. rev-vdW-DF2 made the structures and vibrations, from starts that learned potentials proposed, and r²SCAN+rVV10, optB88-vdW and RPBE are single points on those structures. optB88-vdW is close kin to rev-vdW-DF2, so their agreement shows little, and RPBE has no dispersion, so it binds large fragments too weakly. A star marks what is adsorbed. Each fragment is alone in its cell on a clean face, where a film that grows is crowded and rough. Energies are electronic, with no zero-point energy unless they say so. The slab is Al60Cu55, with its lowest 80 atoms held, in a cell of 1.23 nm² by 27.5 Å, with a dipole correction. Its k-mesh is 2×2 shifted for structures and 3×3 shifted for energies, which are extrapolated from a Gaussian smearing of 0.2 eV. Each energy had a search for lower electronic states. rev-vdW-DF2's also tested for a magnet, and the other methods have spin only where it found one. Wavenumbers are with the slab held still, so by the reduced mass the stretch of a bond to one of its atoms is too low, by up to about half where that atom is much the lighter. Reactants and products are each at their lowest found, and apart, from runs that aren't among those timed here. Atoms count as bonded within 1.22 times the sum of their covalent radii plus 0.1 Å, and hollows of different stacking aren't told apart.", "search": "The learned potential PET-MAD began 18 scans and 40 guesses with the bonds half made, and refined the lowest, which it also tried at 24 other places. Another learned potential climbed from 32 copies of the lowest tops. DFT tried 1 of the lowest paths, and a lower one may exist. Moves between sites and conformers are taken to be faster than the step. One calculator jumped between all these structures, which is the likely cause of any warning on its trajectory's energy.", "known_errors": ["Against 15 barriers of small molecules on Ru, Rh, Ir and NiAl, derived from measurements (three are those of functionals that match molecular beams, one of them RPBE), the mean absolute error was 0.41 eV (46% of the mean size) in rev-vdW-DF2, 0.50 (55%) in r²SCAN+rVV10, 0.35 (39%) in optB88-vdW and 0.16 (18%) in RPBE. On average rev-vdW-DF2 put the 7 from the gas 0.56 eV (77%) too low, the 5 splittings on the surface 0.29 eV (31%) too low and the 3 recombinations 0.28 eV (22%) too high. In rev-vdW-DF2, 29 differences between them of over 0.2 eV (0.87 on average) were 58% off, and 86% had the right sign. So rev-vdW-DF2 missed our pass mark (0.2 eV and 25%, with differences under 50% off and 85% right in sign). RPBE met it. Trends between faces are barely tested. No measured case had a halogen, a precursor or a large ligand, or was on Mo or a silicide.", "A random 162 steps were searched again on PET-MAD alone, about three times as hard and from another seed. In rev-vdW-DF2 its top was over 0.1 eV lower (about 14% of a typical barrier) in 24, and that much higher in 11. Only 10 of the lower ones were converged saddles that lead to the products, and those were at most 0.5 eV lower.", "As a test of the program alone, VASP made r²SCAN+rVV10 single points on the same structures for 1099 steps of smaller fragments without spin. Its barriers differed from our DFT code's by a mean 0.004 eV (0.6% of their mean size), and by at most 0.03."], "outcome": "On the lowest proposed path DFT couldn't converge this step's saddle, so the barrier is only an estimate, which may be too high or too low. The top is no stationary point: DFT relaxed it with its reacting coordinates held where PET-MAD's path was highest, and with springs on any other bond within the adsorbate that was about to part. ", "reaction_energy_eV": {"rev-vdW-DF2": 0.51, "r²SCAN+rVV10": 0.52, "optB88-vdW": 0.35, "RPBE": 0.11, "range": "0.41 eV, 110% of their mean size (0.17 eV without RPBE)", "signs": "agree"}, "in_rev-vdW-DF2": {"apart": {"CHCHCHCHCCHCH*": "C to 2 Al (×2); C to 1 Al and 1 Cu; C to 1 Cu; C to 1 Al", "C2H2*": "C to 1 Al (×2)", "CHCHCHCHC*": "C to 2 Al and 2 Cu; C to 1 Al"}, "at_the_top": {"bonds_to_the_slab_Å": {"C1–Cu(s)": [2.03], "C1–Al(s)": [2.11, 2.31], "C3–Cu(s)": [1.98], "C3–Al(s)": [2.26], "C5–Al(s)": [1.97], "C5–Cu(s)": [2.04, 2.19], "C6–Al(s)": [2.33], "C12–Al(s)": [1.98, 2.11]}, "own_bonds_Å": {"C1–C3": 1.41, "C5–C6": 1.43, "C6–C8": 1.45, "C8–C10": 1.4, "C10–C12": 1.44}, "bader_charge_e": -3.64, "bader_charges_e": {"C1": -0.84, "C3": -0.41, "C5": -0.86, "C6": -0.3, "C8": -0.16, "C10": -0.03, "C12": -1.16}, "work_function_eV": {"clean": 4.09, "with_it": 3.8}, "d_band_centre_of_the_bonded_atoms_when_clean_eV": -3.54, "largest_move_of_a_slab_atom_Å": 1.16, "wavenumbers_cm-1": "292i 90 146 179 242 276 296 321 366 382 385 458 507 518 595 655 693 746 784 820 889 901 907 1011 1040 1130 1170 1188 1205 1244 1322 1392 1432 2915 2953 2963 2986 2992 3047"}}, "notes_on_the_results": {"doubts": ["The top moves an atom of the slab by 1.16 Å, so it doesn't simply lie on the face as that was cut."]}, "run_times": ["a search for a fragment's poses with the learned potential PET-MAD (128 atoms): 1,047 s on 16 vCPUs (AMD EPYC).", "a search for a step's saddles with the learned potential PET-MAD (128 atoms): 1,478 s on 16 vCPUs (Intel Xeon).", "rev-vdW-DF2 search for a saddle and its ends in our DFT code, with the learned potential PET-MAD choosing the steps, 2 runs (128 atoms): 689 to 980 s each on 16 vCPUs (AMD EPYC).", "rev-vdW-DF2 relaxation of a slab in our DFT code (115 atoms): 109 s on 16 vCPUs (Intel Xeon).", "rev-vdW-DF2 single point on a slab in our DFT code, with a search for lower electronic states, 3 runs (115 to 128 atoms): 61 to 696 s each on 16 vCPUs (Intel Xeon).", "r²SCAN+rVV10 single point on a slab in our DFT code, with a search for lower electronic states, 2 runs (115 to 128 atoms): 171 to 243 s each on 16 vCPUs (AMD EPYC).", "optB88-vdW single point on a slab in our DFT code, with a search for lower electronic states, 2 runs (115 to 128 atoms): 78 to 266 s each on 16 vCPUs (AMD EPYC, Intel Xeon).", "RPBE single point on a slab in our DFT code, with a search for lower electronic states, 2 runs (115 to 128 atoms): 43 to 51 s each on 16 vCPUs (AMD EPYC).", "searches for saddles and their ends with a learned potential, and not DFT (128 atoms): 30 s on one shared H100.", "rev-vdW-DF2 force constants of an adsorbate by finite differences in our DFT code, 3 runs (128 atoms): 433 to 952 s each on 16 vCPUs (AMD EPYC, Intel Xeon)."]}